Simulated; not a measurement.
{"formula": "In2Se3", "space_group": "Imm2", "property": "orbital make-up of the electronic states", "method": {"name": "r²SCAN+rVV10, with Löwdin's projections of the states", "program": "our DFT code", "known_error": "In our tests on 61 crystals, our DFT code and VASP agreed within 0.05 eV on a centre and 1 point on a share nine times in ten, but another choice of orbitals often changes a share by 10 to 60% of itself, and typically moves a centre by 0.1 eV, or by 0.3 for an early metal's d and 0.7 for a metal's p."}, "notes": ["Our DFT code projects the states on free atoms' orbitals, made orthogonal by Löwdin's method, and our own script averages over energy, so counts and shares are approximate.", "A shell's centre is the mean energy of the middle 80% of its filled states, over all its element's atoms, and its marks are the means around their 10% and 90% points. Its count includes its share of the bonds, so a formally empty shell has one too.", "Energies are from the valence-band top, and states are counted down to −17 eV. A shell may have gaps between its marks, so its centre is a mean and needn't be a level. Weight in a distant band can pull a mark far out, and the centre too.", "The shares of the highest filled and the lowest empty state are means over any states that are degenerate with them. Those within 0.3 eV can differ, since a flatter band nearby can outweigh that state.", "The rest of the states lies in shells that aren't named, such as most elements' outer s, or in no orbital, as between the atoms.", "These states are calculated without spin–orbit coupling, which would split In 5p and Se 4p."], "caution": "The crystal's structure or ground state is in some doubt; see the notes after the results.", "structure": {"cell": {"a": 4.084, "b": 12.31, "c": 5.777}, "sites": [["In", "4d", 0, 0.1584, 0], ["Se", "2a", 0, 0, 0.2767], ["Se", "4d", 0, 0.3473, 0.2102]], "relaxed_in": "r²SCAN+rVV10", "starting_structure": "a guess, made by putting other elements into another crystal's structure, and relaxing or resizing it with learned potentials"}, "values": {"filled_shells": {"In 5s": {"electrons_per_atom": 1.0, "centre_eV": -6.36, "lower_mark_eV": -12.7, "upper_mark_eV": -4.1}, "In 5p": {"electrons_per_atom": 1.6, "centre_eV": null, "lower_mark_eV": null, "upper_mark_eV": -1.9}, "Se 4p": {"electrons_per_atom": 4.5, "centre_eV": -2.71, "lower_mark_eV": -5.5, "upper_mark_eV": -1.0}}, "shares_within_0.3_eV_of_the_valence_band_top_percent": {"Se 4p": 96, "In 5p": 2, "the rest": 2}, "shares_within_0.3_eV_of_the_conduction_band_bottom_percent": {"In 5s": 44, "Se 4p": 39, "In 5p": 3, "the rest": 14}, "shares_of_the_highest_filled_state_percent": {"Se 4p": 98, "the rest": 1}, "shares_of_the_lowest_empty_state_percent": {"In 5s": 48, "Se 4p": 35, "In 5p": 2, "the rest": 16}}, "ground_state": {"method": "r²SCAN+rVV10", "program": "our DFT code", "energy_above_hull_meV_per_atom": 14, "magnetic_order": "none"}, "notes_on_the_results": {"notes": ["Part of In 5p lies far down, among the s bands, which pull its lower mark down to −13.2 eV, and can pull its centre too, which comes out at −5.45 eV, so neither is given as a value.", "The remaining notes are on the crystal's structure and ground state.", "The crystal lies 14 meV per atom above another structure of this formula, one built by analogy with a form of In₂S₃, in space group I4_1/amd.", "Another structure of this formula, a measured one (COD 2106380) in space group P6_1, lies 10 meV per atom below the crystal.", "At its size, the gap in r²SCAN+rVV10 is typically 20 to 40% too narrow, by our tests, and can be under half the real one."]}, "run_times": {"this_property": ["Our DFT code, r²SCAN+rVV10 single point with density of states (5 atoms, 8×8×8 k-mesh, 14×14×14 k-mesh for the density of states): 26 s on 16 vCPUs (AMD EPYC)."]}}